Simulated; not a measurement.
{"formula": "LiZnPO4", "space_group": "Cc", "property": "the electronic and static permittivities, Born charges and optical vibrations at Γ", "method": {"name": "the dielectric response, starting from the crystal as relaxed in PBE0", "program": "our DFT code", "run_in": "PBE0", "as_run": ["Our DFT code calculated the response to a field and the vibrations at Γ by perturbation theory in PBE0, for the relaxed crystal. The force constants come from a coarser k-mesh than usual, and are corrected by the change that r²SCAN shows between the two."], "by_quantity": ["birefringence: PBE0, of the electrons alone, at long wavelengths; in size", "refractive index: PBE0, of the electrons alone, at long wavelengths"], "in_general": "Perturbation theory gives the electronic permittivity and, except in most magnets, the Born charges. Where it can't take the ground state's functional, another stands in. Harmonic vibrations give the ions' part. Against measurements, r²SCAN's electronic permittivity was typically 5% off (HSE06's 2%), at worst 31% high or 66% low, and the top frequency 3%. Across 120 crystals, r²SCAN's static permittivity was typically 4% off below 20, and 21% above. Our DFT code gives the electrons' response and force constants. A repeat uses VASP. Our own scripts take slopes where runs give only forces or Berry phases, impose symmetry and sum rules, find the modes, and apply Gonze and Lee's formulas."}, "notes": ["Our DFT code calculated the response to a field and the vibrations at Γ by perturbation theory in PBE0, for the relaxed crystal. The force constants come from a coarser k-mesh than usual, and are corrected by the change that r²SCAN shows between the two."], "values": {"electronic_permittivity": 2.46, "static_permittivity": 5.5, "refractive_index": 1.57, "birefringence": 0.009, "lowest_optical_vibration_at_Γ_in_cm⁻¹": 51, "highest_vibration_at_Γ_without_the_longitudinal_shift_in_cm⁻¹": 1149, "highest_vibration_at_Γ_with_the_longitudinal_shift_in_cm⁻¹": 1161}, "structure": {"cell": {"a": 17.313, "b": 9.781, "c": 17.205, "beta": 111}, "sites": [["Li", "4a", 0, 0.0289, 0], ["Li", "4a", 0.0274, 0.4417, 0.498], ["Li", "4a", 0.0339, 0.3177, 0.7477], ["Li", "4a", 0.0655, 0.2141, 0.2497], ["Li", "4a", 0.2461, 0.2817, 0.9979], ["Li", "4a", 0.2809, 0.1953, 0.4986], ["Li", "4a", 0.2844, 0.0682, 0.7485], ["Li", "4a", 0.3148, 0.4632, 0.2494], ["Zn", "4a", 0.1219, 0.216, 0.623], ["Zn", "4a", 0.154, 0.3146, 0.1236], ["Zn", "4a", 0.1601, 0.4402, 0.3732], ["Zn", "4a", 0.1857, 0.0305, 0.8726], ["Zn", "4a", 0.3724, 0.0332, 0.1228], ["Zn", "4a", 0.4032, 0.4329, 0.6238], ["Zn", "4a", 0.4078, 0.3071, 0.873], ["Zn", "4a", 0.4387, 0.2177, 0.3737], ["P", "4a", 0.1902, 0.0288, 0.0608], ["P", "4a", 0.217, 0.4412, 0.5618], ["P", "4a", 0.2188, 0.3081, 0.8102], ["P", "4a", 0.2487, 0.219, 0.3118], ["P", "4a", 0.4379, 0.2799, 0.0604], ["P", "4a", 0.4688, 0.1919, 0.5624], ["P", "4a", 0.4708, 0.0585, 0.8101], ["P", "4a", 0.4967, 0.4704, 0.3118], ["O", "4a", 0.009, 0.1848, 0.824], ["O", "4a", 0.0158, 0.2539, 0.6366], ["O", "4a", 0.0442, 0.4009, 0.0768], ["O", "4a", 0.0495, 0.3563, 0.3252], ["O", "4a", 0.0743, 0.0315, 0.3018], ["O", "4a", 0.1136, 0.0357, 0.571], ["O", "4a", 0.1396, 0.3541, 0.5493], ["O", "4a", 0.1456, 0.4062, 0.7946], ["O", "4a", 0.1713, 0.2536, 0.2355], ["O", "4a", 0.176, 0.1836, 0.0477], ["O", "4a", 0.2002, 0.4709, 0.9831], ["O", "4a", 0.208, 0.0321, 0.4865], ["O", "4a", 0.2029, 0.2122, 0.7352], ["O", "4a", 0.2289, 0.2172, 0.8865], ["O", "4a", 0.2348, 0.4616, 0.1366], ["O", "4a", 0.2347, 0.2819, 0.3879], ["O", "4a", 0.2587, 0.0636, 0.3243], ["O", "4a", 0.2671, -0.0012, 0.1388], ["O", "4a", 0.2928, 0.3491, 0.5764], ["O", "4a", 0.298, 0.392, 0.8258], ["O", "4a", 0.3265, 0.2775, 0.3009], ["O", "4a", 0.3618, 0.2158, 0.0717], ["O", "4a", 0.3911, 0.1047, 0.5483], ["O", "4a", 0.3968, 0.1549, 0.7949], ["O", "4a", 0.4197, 0.497, 0.7348], ["O", "4a", 0.4258, 0.4353, 0.0489], ["O", "4a", 0.452, 0.2218, 0.9833], ["O", "4a", 0.4541, 0.0374, 0.2351], ["O", "4a", 0.4549, 0.2835, 0.4858], ["O", "4a", 0.4834, 0.0313, 0.3875], ["O", "4a", 0.4804, 0.4678, 0.8869], ["O", "4a", 0.485, 0.2867, 0.638]], "relaxed_in": "PBE0", "starting_structure": "a measured one from the Crystallography Open Database"}, "notes_on_the_results": {"notes": ["Electronic permittivity ε∞, with the ions held: 2.46 along b, and from 2.45 to 2.48 in the plane of a and c, with a mean of 2.46. Well below the gap and above the vibrations, the mean gives a refractive index of 1.570, and the birefringence is 0.009.", "Born charges in e, as means over directions, with their range over an element's sites: Li +1.07 to +1.08, Zn +2.12 to +2.14, P +3.32 to +3.34, O −1.66 to −1.60.", "Static permittivity, with the ions free and the cell held: 5.57 along b, and from 5.27 to 5.72 in the plane of a and c, with a mean of 5.52. Of the 3.06 that the ions add to the mean, 0.12 comes from the vibration at 1020 cm⁻¹ (kinetic energy 61% O and 39% P). The lowest vibration that adds 0.1 or more is at 165 cm⁻¹ (66% O and 23% Zn), and adds 0.10. The polar vibrations' mean frequency, weighted by what each adds and taken over inverse squares, is 264 cm⁻¹. That leaves out those under 112 cm⁻¹, which together add only 0.10.", "Optical vibrations at Γ, without the longitudinal shift, run from 51 to 1149 cm⁻¹, and number 333. The lowest one's kinetic energy is 43% Zn, 36% O and 18% P, and the highest one's 57% O and 43% P. With the field that a long polar wave brings, the highest frequency in any direction is 1161 cm⁻¹."]}, "run_times": {"this_calculation": ["Our DFT code, PBE0 DFPT Γ-point phonons with their ground state (112 atoms, 3 k-points): 19 h on 32 vCPUs (AMD EPYC).", "Our DFT code, r²SCAN DFPT Γ-point phonons with their ground state, 2 runs (112 atoms): 17 min (3 k-points) and 54 min (15 k-points) on 16 vCPUs (AMD EPYC).", "Our DFT code, PBE0 single point (112 atoms, 3 k-points): 86 s on 16 vCPUs (AMD EPYC).", "Our DFT code, PBE0 DFPT permittivity and Born charges with their ground state (112 atoms, 3 k-points): 49 min on 32 vCPUs (Intel Xeon).", "Together these used 643 vCPU-hours."]}}